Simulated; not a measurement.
{"formula": "YPS4", "space_group": "I4_1/acd", "property": "band gap under pressure", "method": {"name": "r²SCAN, from cells of slightly less and more volume with the shape and atoms relaxed, at 0 K", "program": "dft", "known_error": "In our tests of r²SCAN on nine mostly stiff crystals without moments, the gap's dE/d ln V was on average 1.0 eV from the measured one and its dE/dP 7 meV per GPa, though a soft crystal's error per GPa can be many times that."}, "notes": ["The remaining notes are on the crystal's structure and ground state.", "The gap in r²SCAN is typically 20 to 30% too narrow, by our tests."], "caution": "The crystal's structure or ground state is in some doubt; see the notes after the results.", "structure": {"origin_choice": 2, "cell": {"a": 10.74, "c": 19.095}, "sites": [["Y", "8a", 0, 0.25, 0.375], ["Y", "8b", 0, 0.25, 0.125], ["P", "16e", 0.0377, 0, 0.25], ["S", "32g", 0.0661, 0.0043, 0.8391], ["S", "32g", 0.0882, 0.1133, 0.0034]], "relaxed_in": "r²SCAN", "starting_structure": "a measured one from the Crystallography Open Database"}, "values": {"gap_slope_with_pressure_meV_per_GPa": 30.4, "gap_slope_with_log_volume_eV": -1.34, "least_direct_gap_slope_with_log_volume_eV": -1.47, "hydrostatic_bulk_modulus_GPa": 44.2}, "ground_state": {"method": "r²SCAN", "program": "dft", "energy_above_hull_meV_per_atom": 0, "band_gap_eV": 2.56, "magnetic_order": "none"}, "notes_on_the_results": {"notes": ["With 2% less and more volume (steps of 0.02 in ln V), and the shape and atoms relaxed, the pressure changes by +0.92 and −0.84 GPa, which is a bulk modulus of 44.2 GPa. Each 1% of volume changes a by 0.39% and c by 0.23%.", "The r²SCAN gap changes by +28 meV when squeezed and by −26 meV when stretched, so dE/d ln V is −1.34 eV and dE/dP is 30.4 meV per GPa.", "The least direct gap changes by +31 meV when squeezed and by −28 meV when stretched, so its dE/d ln V is −1.47 eV and its dE/dP is 33.3 meV per GPa.", "The remaining notes are on the crystal's structure and ground state.", "Only estimates put some other structures of this formula higher, so one may still be lower. They rest on stored DFT results in the DFT code's r²SCAN+rVV10, shifted by a fit to the scale of the DFT code's r²SCAN. Only the shift depends on structures that a learned potential relaxed."]}, "run_times": {"this_property": ["r²SCAN relaxation in a fixed cell, 5 runs (48 atoms, 36 k-points): from 17 s (1 step) to 40 s (4 steps) on 16 vCPUs (AMD EPYC), summing to 2.5 min.", "r²SCAN single point with band energies, 3 runs (48 atoms, 16 k-points, bands at 13 k-points): 18 to 23 s each on 16 vCPUs (AMD EPYC), summing to 63 s.", "Together these used 56 vCPU-minutes."]}}